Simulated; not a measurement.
{"formula": "Ti2FeCo", "space_group": "Fm-3m", "property": "magnetic moments under pressure", "method": {"name": "r²SCAN, from cells of slightly less and more volume with the shape and atoms relaxed, at 0 K", "program": "dft", "known_error": "In our tests of r²SCAN on three strongly magnetic metals, the net moment's fall with pressure was within 12% of the measured one in two of them, but three times too small in YFe₂, and in 29 crystals whose d ln m/d ln V was 1 or more, another meta-GGA found no magnetic order in half, and typically differed by a factor of two in the rest."}, "notes": ["The remaining notes are on the crystal's structure and ground state.", "r²SCAN can give a metal moments that are too large, or that the real one lacks, and can choose the wrong order."], "structure": {"cell": {"a": 5.962}, "sites": [["Ti", "8c", 0.25, 0.25, 0.25], ["Fe", "4a", 0, 0, 0], ["Co", "4b", 0.5, 0.5, 0.5]], "relaxed_in": "r²SCAN", "starting_structure": "a calculated one from the Materials Project"}, "values": {"log_moment_slope_with_log_volume": 3.11, "hydrostatic_bulk_modulus_GPa": 149}, "ground_state": {"method": "r²SCAN", "program": "dft", "energy_above_hull_meV_per_atom": 0, "magnetic_order": "ferrimagnetic"}, "notes_on_the_results": {"notes": ["With 2% less and more volume (steps of 0.02 in ln V), and the shape and atoms relaxed, in the same magnetic order, the pressure changes by +3.11 and −2.86 GPa, which is a bulk modulus of 149 GPa.", "The integral of the spin density's size, which is 1.16 μB per atom, changes by −6.37% when squeezed and by +6.06% when stretched, so d ln m/d ln V is 3.11. The net moment changes by −0.005 and +0.005 μB per formula unit."]}, "run_times": {"this_property": ["r²SCAN relaxation in a fixed cell, 3 runs (4 atoms, 16×16×16 k-mesh, spin-polarised, 1 step): 9 to 10 s each on 16 vCPUs (AMD EPYC), summing to 28 s."]}}